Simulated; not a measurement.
{"formula": "Fr2SbF8", "space_group": "C2/m", "property": "Mössbauer parameters", "of": {"nucleus": "121Sb"}, "method": {"name": "r²SCAN", "program": "dft", "known_error": "In our tests its isomer shifts missed 16 measured ones by 0.5 mm/s on average, and its quadrupole couplings missed 83 measured ones of various elements, three of them Sb's, by 10% in the median."}, "notes": ["The parameters are for atoms at rest. Velocities are for the γ ray of 37.13 keV. The coupling is eQVzz, for the ground level's tabulated quadrupole moment Q of −543 mb (Stone, IAEA, INDC(NDS)-0833, 2021).", "The hyperfine field rests on the calculated magnetic order, leaves out its orbital and dipolar parts, and isn't given as a value. At Sb in Pd₂MnSb it was 15% too large (Phys. Rev. C 13, OSTI 7362589).", "The isomer shift is against InSb, from the density at the nucleus by a straight line that is fitted to the measured shifts of 16 sites. In our tests that line put InSb itself at +0.47 mm/s, and not at zero. How well it ranks similar crystals hasn't been tested.", "Spin–orbit coupling is left out, which can move the gradients at and beside Sb. In our tests it moved some heavy elements' by next to nothing, and Bi's in Bi₂Se₃ by over half.", "The gradients are those of the magnetic state, whose order, uneven filling of the orbitals or slight distortion can give a site a gradient or an asymmetry that the structure's symmetry forbids.", "The remaining notes are on the crystal's structure and ground state.", "Nearly all the compounds of Fr from which the hull is built are copies of like elements' compounds, so a missing competing phase is likelier than usual.", "Where the moments lie on non-metals, the gap in r²SCAN can be far narrower than a hybrid functional's.", "r²SCAN can choose the wrong magnetic order, or give one to a crystal that really has none."], "caution": "The crystal's structure or ground state is in some doubt; see the notes after the results.", "values": {"sites": {"Sb": {"isomer_shift_mm_per_s": 9.98, "quadrupole_coupling_mm_per_s": 1.38, "Vzz_1e21_V_per_m2": -3.14, "asymmetry": 0.26, "Vzz_axis": "at 15° to its shortest bond (to F)", "contact_hyperfine_field_T": null}}}, "structure": {"cell": {"a": 12.534, "b": 8.82, "c": 5.33, "beta": 112.41}, "sites": [["Fr", "4i", 0.3247, 0, 0.7117], ["Sb", "2a", 0, 0, 0], ["F", "4i", 0.0887, 0, 0.7827], ["F", "4i", 0.4403, 0, 0.3136], ["F", "8j", 0.0994, 0.1515, 0.2222]], "relaxed_in": "r²SCAN", "starting_structure": "a guess, made by putting other elements into another crystal's structure, with its cell estimated from like compounds, by learned potentials and a fit to DFT's volumes"}, "ground_state": {"method": "r²SCAN", "program": "dft", "energy_above_hull_meV_per_atom": 45, "magnetic_order": "ferromagnetic", "kind_of_order_is_decided_in_this_method": false}, "notes_on_the_results": {"notes": ["At Sb the calculation gives a contact hyperfine field of zero.", "By Löwdin's projections, Sb's valence shell holds 0.87 s and 1.45 p electrons, of which the p orbital along the axis of Vzz holds 0.49 electrons, and the two across it 0.48 each on average. These counts move charge from anions to cations, so they compare only between sites with like neighbours, and to about 0.03 electron. In our tests an imbalance of under 0.2 electron followed the gradient poorly. In a few test crystals an s electron was worth about −19 mm/s of shift, and a p electron +1.", "The remaining notes are on the crystal's structure and ground state.", "The magnetic order is undecided, since the lowest states are too close to rank with confidence."]}, "run_times": {"this_property": ["r²SCAN single point with electric field gradients (11 atoms, 144 k-points, spin-polarised): 21 s on 16 vCPUs (Intel Xeon).", "r²SCAN single point (11 atoms, 144 k-points, spin-polarised): 21 s on 16 vCPUs (Intel Xeon).", "Together these used 11 vCPU-minutes."]}}